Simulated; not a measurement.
{"formula": "Ca2Rh5GaP2", "space_group": "P4/mbm", "property": "relaxed structure and formation energy", "method": {"name": "r²SCAN", "program": "dft", "known_error": "On compounds other than oxides and halides in our tests, it missed measured formation enthalpies by 0.06 eV per atom and volumes by 1.6% on average. Its competing phases and elements may have used any of our builds. Put on one zero, their energies agreed within 0.13 meV per atom in nine of ten, but about one magnetic run in fifty ended in another state."}, "notes": ["A learned potential took the relaxation's first steps, and DFT finished it. No distortion of lower symmetry was looked for, except any that an order of spins or orbitals brings, so the crystal may be unstable against one.", "The hull is built from a list of measured and predicted phases of these elements, in the same method. Most of those were relaxed by a learned potential and then loosely by DFT, which in a few left the potential's cell as it was.", "In our tests the cohesive energies of 22 transition metals missed by 0.4 eV per atom on average, and a compound carries its elements' errors in proportion.", "The states at the Fermi level are averaged over about 0.1 eV.", "A label such as Rh1 counts that element's sites, in the structure's order.", "Our list of phases has no other structure of this formula, so none was compared."], "values": {"formation_energy_eV_per_atom": -0.864, "energy_above_hull_meV_per_atom": 36, "cohesive_energy_eV_per_atom": 4.96, "band_gap_eV": 0.0, "states_at_fermi_level_per_eV_per_atom": 0.26, "unenhanced_sommerfeld_coefficient_mJ_per_K2_per_mol_of_atoms": 0.61, "density_g_per_cm3": 7.72, "volume_Å3_per_atom": 15.63, "magnetic_order": "none", "dimensions_of_bonding": 3, "is_polar": false, "nearest_neighbours_Å": {"Rh–P": 2.34, "Ca–P": 2.73, "Rh–Ga": 2.75}, "neighbours": {"Ca": "3 P (1 at 2.73 and 2 at 2.93 Å) and 10 Rh (2 at 2.90, 4 at 3.02 and 4 at 3.08 Å)", "Rh1": "4 P at 2.41 Å, 4 Rh at 2.84 Å and 4 Ca at 2.90 Å", "Rh2": "2 P at 2.34 Å (92° apart), 2 Ga at 2.75 Å, 4 Rh (1 at 2.84, 1 at 2.95 and 2 at 3.07 Å) and 4 Ca (2 at 3.02 and 2 at 3.08 Å)", "Ga": "8 Rh at 2.75 Å [cube]", "P": "6 Rh (4 at 2.34 and 2 at 2.41 Å) and 3 Ca (1 at 2.73 and 2 at 2.93 Å)"}, "shortest_distances_of_other_pairs_Å": {"Ca–Ca": 3.36, "Ga–Ga": 3.36, "Ca–Ga": 3.57}, "lowest_mixture_of_other_formulas": [{"formula": "Ca5Rh19P12", "space_group": "P-62m", "share_of_atoms": 0.514, "formation_energy_eV_per_atom": -1.03, "structure_is_from": "the Materials Project"}, {"formula": "CaRh2Ga", "space_group": "P6_3/mmc", "share_of_atoms": 0.4, "formation_energy_eV_per_atom": -0.677, "structure_is_by_analogy": true}, {"formula": "CaRhP", "space_group": "P2_13", "share_of_atoms": 0.086, "formation_energy_eV_per_atom": -1.158, "structure_is_from": "OQMD"}], "energy_above_that_mixture_meV_per_atom": 36}, "structure": {"cell": {"a": 9.65, "c": 3.357}, "sites": [["Ca", "4g", 0.1733, 0.6733, 0], ["Rh", "2c", 0, 0.5, 0.5], ["Rh", "8j", 0.0699, 0.2141, 0.5], ["Ga", "2a", 0, 0, 0], ["P", "4g", 0.3737, 0.8737, 0]], "relaxed_in": "r²SCAN", "before_relaxation": {"source": "a calculated one from the Alexandria database", "space_group": "P4/mbm", "cell": {"a": 9.73, "c": 3.377}, "sites": [["Ca", "4g", 0.1736, 0.6736, 0], ["Rh", "2c", 0, 0.5, 0.5], ["Rh", "8j", 0.0696, 0.2136, 0.5], ["Ga", "2a", 0, 0, 0], ["P", "4g", 0.3741, 0.8741, 0]]}}, "notes_on_the_results": {"notes": ["Through its 3 P, Ca shares edges with 1 Ca and 2 Rh, and corners with 4 Ca (Ca–P–Ca 126°) and 14 Rh. Through its 4 P, Rh1 shares edges with 4 Ca and 6 Rh, and corners with 4 Ca and 8 Rh (Rh–P–Rh 136°). Through its 2 P, Rh2 shares edges with 2 Rh, and corners with 6 Ca and 6 Rh (Rh–P–Rh 92 to 145°). That count leaves out Ga.", "The formation energy is relative to fcc Ca, fcc Rh, α-Ga and black P (measured enthalpies usually start from red P or else from white P, which lies higher).", "No lower state came from starting with parallel spins.", "Its electrons could fill whole bands, but these overlap the next by at least 1.24 eV."]}, "run_times": {"relaxation_and_ground_state": ["The learned potential PET-MAD, first guess at the structure, which DFT may not use (20 atoms): 12 s on 4 vCPUs (AMD EPYC).", "r²SCAN single point, 4 runs (20 atoms): from 32 s (108 k-points, light settings) to 49 s (108 k-points, spin-polarised, light settings) on 4 vCPUs (Intel Xeon), summing to 2.7 min.", "r²SCAN single point (20 atoms, 288 k-points): 6 s on 16 vCPUs (AMD EPYC).", "r²SCAN relaxation (20 atoms, 112 k-points, 5 steps): 17 s on 16 vCPUs (Intel Xeon).", "r²SCAN single point with band energies (20 atoms, 144 k-points, bands at 84 k-points): 32 s on 16 vCPUs (Intel Xeon).", "Together these used 26 vCPU-minutes."]}}